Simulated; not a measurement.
{"formula": "Ti2AlN", "space_group": "P6_3/mmc", "property": "the elastic constants, and the bulk, shear and Young's moduli", "method": {"name": "small strains, starting from the crystal as relaxed in rev-vdW-DF2", "program": "VASP 6.6.1", "run_in": "rev-vdW-DF2", "as_run": ["VASP strained the relaxed crystal, in rev-vdW-DF2."], "in_general": "The cell is strained slightly along each independent direction, its atoms are relaxed, and the elastic constants are read from the stresses, in the ground state's own method and magnetic order. The moduli are Hill's means for a dense polycrystal at 0 K. They say how a perfect crystal gives at first, and nothing of when it yields or breaks. Our DFT code, VASP or ABINIT gives the forces and stresses, and our own scripts fit the constants to them. Outside our DFT code they also relax the atoms, and they correct VASP's stress for its cutoff."}, "notes": ["VASP strained the relaxed crystal, in rev-vdW-DF2."], "structure": {"cell": {"a": 2.98, "c": 13.578}, "sites": [["Ti", "4f", "1/3", "2/3", 0.5854], ["Al", "2c", "1/3", "2/3", 0.25], ["N", "2a", 0, 0, 0]], "relaxed_in": "rev-vdW-DF2", "starting_structure": "a calculated one from the Materials Project"}, "values": {"bulk_modulus_in_GPa": 160, "shear_modulus_in_GPa": 121, "Young's_modulus_in_GPa": 289}, "notes_on_the_results": {"notes": ["Elastic constants in GPa (atoms relaxed under strains of about 2%, x along a and y in the plane of a and b): C₁₁ = 317, C₁₂ = 70.1, C₁₃ = 93.6, C₃₃ = 291, C₄₄ = 130.", "A polycrystal, by Hill's mean: bulk modulus 160 GPa, shear modulus 121 GPa, Young's modulus 289 GPa, Poisson's ratio 0.20."]}, "run_times": {"this_calculation": ["The learned potential PET-OMat, finite-difference Hessian to precondition DFT's relaxation, 4 runs (8 atoms): 10 to 11 s each on 4 vCPUs (AMD EPYC), summing to 42 s.", "VASP, rev-vdW-DF2 relaxation in a fixed cell for the elastic constants, 4 runs (8 atoms, 2,645 k-points, 3 steps): 5.3 to 25 min each on 16 vCPUs, summing to 58 min.", "Together these used 15 vCPU-hours."]}}